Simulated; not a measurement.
{"formula": "Hf5Pd9P7", "space_group": "Amm2", "property": "orbital make-up of the electronic states", "method": {"name": "r²SCAN, with Löwdin's projections of the states", "program": "our DFT code", "known_error": "In our tests on 61 crystals, our DFT code and VASP agreed within 0.05 eV on a centre and 1 point on a share nine times in ten, but another choice of orbitals often changes a share by 10 to 60% of itself, and typically moves a centre by 0.1 eV, or by 0.3 for an early metal's d and 0.7 for a metal's p."}, "notes": ["Our DFT code projects the states on free atoms' orbitals, made orthogonal by Löwdin's method, and our own script averages over energy, so counts and shares are approximate.", "A shell's centre is the mean energy of the middle 80% of its filled states, over all its element's atoms, and its marks are the means around their 10% and 90% points. Its count includes its share of the bonds, so a formally empty shell has one too.", "Energies are from the Fermi level, and states are counted down to −12 eV, or −17 for Hf 5d and P 3p. A shell may have gaps between its marks, so its centre is a mean and needn't be a level. Weight in a distant band can pull a mark far out, and the centre too.", "Densities of states are of both spins, and are converged to about 5%, except beside narrow peaks and in dips. Those at the Fermi level are averaged over about 0.1 eV, so beside a steep edge they take in its tail.", "The rest of the states lies in shells that aren't named, such as most elements' outer s, or in no orbital, as between the atoms. Most metals' empty p shells aren't projected on, so their neighbours' counts and shares take in part of that weight.", "These states are calculated without spin–orbit coupling, which would split Hf 5d."], "values": {"filled_shells": {"Hf 5d": {"electrons_per_atom": 3.1, "centre_eV": -3.48, "lower_mark_eV": null, "upper_mark_eV": -0.7}, "Pd 4d": {"electrons_per_atom": 9.2, "centre_eV": -3.73, "lower_mark_eV": -6.0, "upper_mark_eV": -1.6}, "P 3p": {"electrons_per_atom": 3.7, "centre_eV": -4.8, "lower_mark_eV": -7.0, "upper_mark_eV": -1.2}}, "states_at_the_fermi_level_per_eV_per_atom": 0.26, "mean_states_per_eV_per_atom_in_ranges_from_the_fermi_level": {"−1.5 to 0 eV": 0.49, "−0.3 to 0 eV": 0.29, "0 to 0.3 eV": 0.26, "0 to 1.5 eV": 0.36}, "shares_at_the_fermi_level_percent": {"Hf 5d": 38, "Pd 4d": 34, "P 3p": 18, "the rest": 10}, "states_at_the_fermi_level_per_eV_per_atom_of_its_element": {"Hf 5d": 0.41, "Pd 4d": 0.21, "P 3p": 0.14}}, "structure": {"cell": {"a": 3.772, "b": 26.535, "c": 6.517}, "sites": [["Hf", "2a", 0, 0, 0], ["Hf", "4d", 0, 0.0882, 0.3804], ["Hf", "4e", 0.5, 0.2295, 0.7689], ["Pd", "2b", 0.5, 0, 0.3559], ["Pd", "4d", 0, 0.1413, 0.8179], ["Pd", "4d", 0, 0.1963, 0.4382], ["Pd", "4e", 0.5, 0.059, 0.7313], ["Pd", "4e", 0.5, 0.1562, 0.1595], ["P", "2a", 0, 0, 0.6035], ["P", "4d", 0, 0.2155, 0.0566], ["P", "4e", 0.5, 0.0673, 0.0963], ["P", "4e", 0.5, 0.1439, 0.5747]], "relaxed_in": "r²SCAN", "starting_structure": "a measured one from the Crystallography Open Database"}, "ground_state": {"method": "r²SCAN", "program": "our DFT code", "energy_above_hull_meV_per_atom": 7, "magnetic_order": "none"}, "notes_on_the_results": {"notes": ["Part of Hf 5d lies far down, among the s bands, which pull its lower mark down to −8.8 eV, so that isn't given as a value.", "Within 1.5 eV of the Fermi level the density of states, per eV and atom and averaged over about 0.1 eV, is highest (0.81) at −0.80 eV. Within 1.5 eV of the Fermi level it is lowest (0.24) at +0.15 eV."]}, "run_times": {"this_property": ["Our DFT code, r²SCAN single point with density of states (21 atoms, 360 k-points, 2,057-point k-mesh for the density of states): 4.6 min on 16 vCPUs (AMD EPYC)."]}}